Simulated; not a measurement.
{"formula": "SrCdTc2O8", "space_group": "I-4", "property": "refractive index and optical absorption", "method": {"name": "r²SCAN by independent particles, moved to HSE06's gap, without excitons, local fields, phonons or spin–orbit coupling", "program": "dft", "known_error": "We have no test on magnets, and in our tests on 54 other crystals with direct gaps over 1.2 eV, it missed the refractive index measured below the gap by 3% on average."}, "notes": ["The onsets share the error of HSE06's gap. In our one test on a magnet of a 4d or 5d metal HSE06's gap was about 2 eV wider than the measured one, and in 44 magnetic insulators of 3d metals it missed by 0.7 eV on average.", "Coordinates of k are in the reciprocal axes of the conventional cell.", "The remaining notes are on the crystal's structure and ground state.", "r²SCAN can choose the wrong magnetic order, or give one to a crystal that really has none."], "caution": "Some of these results are doubtful; see the notes after them.", "structure": {"cell": {"a": 5.274, "c": 11.66}, "sites": [["Sr", "2a", 0, 0, 0], ["Cd", "2c", 0, 0.5, 0.25], ["Tc", "2b", 0, 0, 0.5], ["Tc", "2d", 0, 0.5, 0.75], ["O", "8g", 0.1385, 0.25, 0.4202], ["O", "8g", 0.1609, 0.7403, 0.8269]], "relaxed_in": "r²SCAN", "starting_structure": "a calculated one from the Alexandria database"}, "values": {"refractive_index_at_long_wavelengths": 2.31, "electronic_permittivity": 5.35, "refractive_index_at_589_nm": 2.58, "refractive_index_at_589_nm_by_polarisation": {"across c": 2.73, "along c": 2.31}, "birefringence_at_long_wavelengths": 0.021, "birefringence_at_589_nm": 0.419, "abbe_number": null, "onset_of_direct_absorption_at_1_per_μm_eV": 1.64, "onset_above_band_gap_eV": 0.25, "onset_of_direct_absorption_at_10_per_μm_eV": 1.65, "direct_absorption_at_589_nm_per_μm": 10, "efficiency_of_an_ideal_solar_cell_0.5_μm_thick_by_direct_absorption_percent": 23.3}, "ground_state": {"method": "r²SCAN", "program": "dft", "energy_above_hull_meV_per_atom": 39, "magnetic_order": "ferrimagnetic"}, "notes_on_the_results": {"notes": ["Every transition is moved up by 1.30 eV, which makes the least direct gap 1.64 eV, as in HSE06. The band gap in HSE06 is 1.38 eV, and without phonons nothing is absorbed between the two.", "The transition across r²SCAN's least direct gap, at the zone-boundary point k = (0, 0, 1), is weak: its Kane energy 2|p|²/m is 0.20 eV, as a mean over polarisations (0.00 across c and 0.59 along c). No transition at that point up to 3.0 eV higher has a mean Kane energy of 1 eV. But absorption is strong just above that gap, so the transition across the least direct gap doesn't describe the edge.", "The polarisations' onsets lie close together: their spread, from where one reaches 1 per μm to where all do, is 0.06 eV.", "Up to 9 eV, the mean ε₂, smoothed by 0.1 eV, has 5 peaks, of which the lowest in energy and the most prominent are 2.4 at 2.4 eV, 0.94 at 3.4 eV, 5.6 at 5.5 eV and 6.6 at 8.5 eV.", "Light of 589 nm lies above the direct gap, so the index there is the real part of a complex one, which we haven't tested and which can change fast with the wavelength. The mean index doesn't rise from 656 nm to 486, where it is 2.31 and 1.84, so it has no Abbe number.", "Sunlight (AM1.5G) offers 33.5 mA/cm² above the band gap of 1.38 eV, of which a film 500 nm thick on a mirror, with no reflection at its front, absorbs 23.5 by direct transitions. With only the radiative loss of a perfect absorber with that gap, a film's efficiency would be 23.3%. That is as uncertain as the absorption near the edge.", "The shift exceeds the gap that it corrects, so the strength of the absorption near the edge is uncertain. Where that absorption is strong, the index is uncertain too, even at long wavelengths. In a magnet one shift for all transitions is crude, and those within an ion's own shell, which colour many such crystals, are missing.", "HSE06 can hold up moments and open a false gap in a compound of a 4d or 5d metal that is really a metal, as many ruthenates and molybdates are.", "The remaining notes are on the crystal's structure and ground state.", "Its opposed Tc moments are equal, as in an antiferromagnet, and it counts as ferrimagnetic only because no symmetry relates their sites.", "Without a U, the gap in r²SCAN of a compound with moments on an open d shell can be several times too narrow."]}, "run_times": {"this_property": ["HSE06 single point with band energies (12 atoms, 4×4×4 k-mesh, bands at 2 k-points, spin-polarised): 65 s on 16 vCPUs (Intel Xeon).", "r²SCAN single point with independent-particle optics (12 atoms, 256 k-points, 105 bands, k·p interpolation between the k-points, spin-polarised): 2.9 min on 4 vCPUs (Intel Xeon).", "r²SCAN single point with independent-particle optics (12 atoms, 256 k-points, 1 k-point for the optics, 30 empty bands, spin-polarised): 2.2 min on 4 vCPUs (Intel Xeon).", "Together these used 38 vCPU-minutes."]}}